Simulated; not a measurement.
{"property": "capture of carriers at a defect's level", "host": "zinc-blende GaAs", "formula": "GaAs", "space_group": "F-43m", "defect": "Pt on a site of Ga", "symbol": "Pt_Ga", "level": "(0/-1)", "series": ["Capture at the levels of Pt_Ga in zinc-blende GaAs", "Capture at the (0/-1) level of Pt_Ga in zinc-blende GaAs, alone and with a neighbouring defect", "Capture at the (0/-1) level of defects on a site of Ga in zinc-blende GaAs", "Capture at the (0/-1) level of Pt on a cation's site, in several hosts"], "method": "Every value is calculated by DFT, and not measured, in our plane-wave PAW DFT code. Each is under its method's name: the screened hybrid HSE06; DD-r²SCAN, which is r²SCAN with a share of 1/ε∞ = 0.086 of unscreened exact exchange; the middle-range hybrid HISS; or plain r²SCAN, whose gap is too narrow. The cell has 216 sites, on r²SCAN's lattice, with one mean-value k-point and smooth cutoffs centred on 330 eV (HSE06 and HISS) and 570 eV (DD-r²SCAN and r²SCAN). The defect's runs and the band edges take large frozen cores for As. Each charge's start came from a search of many sites, shapes and spins in r²SCAN and HSE06. HSE06 relaxed those starts. To find two states that a downhill path joins, one charge's structure is then given the other charge and relaxed. Each method relaxed both states at those spins, and followed each along the line through the minima, with closed shells kept unpolarised. Lower electronic states were searched for at both minima's structures, and not at the other points. The points take a looser SCF tolerance than the default, which moved a test's energy by under 0.2 meV. Where the carrier leaves its orbital on the defect, the difference of the two curves is extended as a straight line. Levels have Kumagai and Oba's correction (Phys. Rev. B 89, 195205), and count from that method's own band edges. The ions beyond the cell are added, as a second vibration that a point charge displaces, to the relaxation energies, Huang–Rhys factors, light, barriers and cross-sections. Cross-sections follow Alkauskas, Yan and Van de Walle (Phys. Rev. B 90, 075202), on each method's anharmonic curves. All take HSE06's electron–phonon coupling with the bands within 26 meV of the edge, uncorrected for the cell's charge, and a point charge's Sommerfeld factor at HSE06's harmonic mean mass. That analysis is by our own code. There is no spin–orbit coupling, dispersion term, vibrational entropy or narrowing of the gap by vibrations.", "lab_check": {"result": "This kind missed most of the marks that were set before it was compared with measurements. Only its levels passed. The figures are HSE06's, mostly for Si, Ge and GaN, and no gate oxide or silicon nitride was checked.", "levels": "Passed in HSE06 and DD-r²SCAN, and missed in the other two. 55 of 57 were found, and missed by 0.13 eV on average (10% of the gap), and by up to 0.67. DD-r²SCAN's missed by 0.13, HISS's by 0.18 and r²SCAN's by 0.28. Differences within a host missed by 0.14 eV, which is 90% of their mean size, though those over 0.2 eV had the right sign in 93% of pairs. The only three in oxides (Ga₂O₃ and ZnO) were all about 0.4 eV too shallow (34 to 71% of their depth). HSE06's gaps of GaN and AlN are 8% too narrow, and the other hybrids' 5 to 16% too wide. Oxides' gaps may be further off.", "relaxation_energies": "Missed. 20 were too large by 0.17 eV on average (53% of the measured mean), as an offset and not a factor, and the other hybrids' were larger still. In GaN about 0.07 eV of that comes from how the measured ones are defined. Changes within a host were good to 28%, and those over 0.1 eV had the right sign in 96% of pairs. Ten phonon energies were 37% too low, largely as they leave out the ions beyond the cell.", "light": "Missed. All 16 energies were too low, by 0.45 eV on average (17%; DD-r²SCAN's missed by 12% and HISS's by 11%) and by up to 1.3 in ZnO, though changes over 0.2 eV within a host all had the right sign. Ten widths in GaN were within 11% on average, but their order was unreliable.", "cross_sections": "Missed badly. 30 of 44 got a value. The 16 that release under three times their relaxation energy were off by a median factor of 10, and by up to 10⁵. The other 14 were off by a median factor of about 6,000, and by up to 10¹⁰ or more, nearly all too low, as were all 7 at attractive centres.", "barriers": "Missed. The cross-sections' own had a value for only 11, which missed by 0.02 eV on average, or as much as their size. Of the 16 classical barriers on the curves, 8 were under 0.1 eV, and the rest were 0.12 to 2.3 eV. So a high barrier or a small cross-section here doesn't show that the real capture is slow."}, "known_error": "A random sample, of 69 levels of 25 defects, was repeated in HSE06 in a cell about twice as large, at one k-point. In gaps over 2 eV the levels moved by 0.3% of the gap on average, the relaxation energies by 1.5% of their mean and the barriers by 5% of theirs. In narrower gaps those were 1.3%, 7% and 27%, the last mostly in a few cases. Cross-sections typically moved under twofold, but at worst by over 10⁵ (in Ge). By the later, fuller set of those repeats, about one in nine distances between the minima, and one in seven Huang–Rhys factors, moved by 10% or more. Searching 26 crossings in all coordinates changed their barriers by about 20% of their mean, and lowered 5 by over 0.1 eV. In a small cell, VASP's HSE06 repeated 172 sums of the two relaxation energies to 0.3% of their mean in the wider gaps, and to 0.5% in the narrower. In one more it ended in another electronic state, and was 55% higher. A barrier that rests on an extended curve is rough. Searching 47 defects again, with three times the random moves, found a state that was over 0.1 eV lower at 5 of their 154 stable charges (3%), all in oxides.", "definitions": "Q is the mass-weighted distance along the straight line from the higher charge's minimum (x = 0) to the lower's (x = 1). A charge's relaxation energy is its energy at the other's structure above its own minimum. Its phonon energy is from the cell's curvature along Q about that minimum, and its Huang–Rhys factor counts the phonons in its relaxation. A barrier on the curves is the least classical energy at which the two states meet, with the carrier at its band's edge. Tunnelling or a crossing off the line can make a real activation energy far lower, and a repulsive centre's field adds to it. Marcus's is (released − λ)²/4λ, for the mean relaxation energy λ, where the two are within twofold. A capture is inverted if it releases more than the final charge's relaxation energy. Light's energies are vertical ones, between the level and that band's edge. They're given where they lie in the gap and both charges keep the carrier on the defect, and don't show that it glows. A width is at half height, for a Gaussian. It takes one vibration along the line for all those in the cell, and so is narrower than they would give wherever soft and stiff ones both take part. A cross-section is for direct capture by many phonons alone, into one final structure, and is the coefficient over √(3kT/m), with the density-of-states mass. It leaves out capture through excited or hydrogen-like states, other vibrations, Auger capture and light, so a real one can be far larger. The carrier is taken to be in its band, though many oxides trap holes by themselves. A host's atom between the sites, with an empty site beside it, has sometimes just swung aside by about 1 Å, with its bonds whole. A small v is a vacancy.", "notes_with_values_in_HSE06_unless_they_name_another_method": ["Some of these results are doubtful; see the notes after them."], "band_gap_eV": {"HSE06": 1.35, "DD-r²SCAN": 1.35, "HISS": 1.72, "r²SCAN": 0.96}, "level_above_valence_band_eV": {"HSE06": 0.7, "DD-r²SCAN": 0.75, "HISS": 0.81, "r²SCAN": 0.6}, "distance_between_the_minima_u½Å": {"HSE06": 3.99, "DD-r²SCAN": 3.66, "HISS": 3.86, "r²SCAN": 3.55}, "longest_move_of_an_atom_Å": {"HSE06": 0.18, "DD-r²SCAN": 0.16, "HISS": 0.18, "r²SCAN": 0.15}, "part_of_each_relaxation_energy_from_ions_beyond_the_cell_eV": 0.01, "states": [{"charge": 0, "net_spin_μB": 1, "structure_in_HSE06": "One Pt lies on a 4-fold site of Ga, with 4 As at 2.40 to 2.45 Å.", "relaxation_energy_eV": {"HSE06": 0.19, "DD-r²SCAN": 0.18, "HISS": 0.21, "r²SCAN": 0.16}, "phonon_energy_meV": {"HSE06": 10, "DD-r²SCAN": 10, "HISS": 11, "r²SCAN": 10}, "Huang_Rhys_factor": {"HSE06": 18.0, "DD-r²SCAN": 16.0, "HISS": 19.0, "r²SCAN": 15.0}}, {"charge": -1, "net_spin_μB": 0, "structure_in_HSE06": "One Pt lies on a 4-fold site of Ga, with 4 As at 2.41 to 2.43 Å.", "relaxation_energy_eV": {"HSE06": 0.15, "DD-r²SCAN": 0.15, "HISS": 0.17, "r²SCAN": 0.14}, "phonon_energy_meV": {"HSE06": 9, "DD-r²SCAN": 9, "HISS": 10, "r²SCAN": 9}, "Huang_Rhys_factor": {"HSE06": 16.0, "DD-r²SCAN": 15.0, "HISS": 16.0, "r²SCAN": 14.0}}], "electron_capture": {"reaction": "Pt_Ga(0) + e⁻ → Pt_Ga(-1)", "centre": "neutral", "energy_released_eV": {"HSE06": 0.65, "DD-r²SCAN": 0.6, "HISS": 0.91, "r²SCAN": 0.36}, "barrier_rests_on_an_extended_curve_in": "DD-r²SCAN and r²SCAN", "barrier_on_the_curves_eV": {"HSE06": 1.2, "DD-r²SCAN": "0.4 to 0.7, by where the extension begins", "HISS": "not found, as too few points count", "r²SCAN": 0.12}, "Marcus's_barrier_eV": {"HSE06": 0.34, "DD-r²SCAN": 0.29, "HISS": 0.69, "r²SCAN": 0.08}, "emitted_light_eV": {"HSE06": 0.5, "DD-r²SCAN": 0.45, "HISS": 0.74, "r²SCAN": 0.23}, "its_width_at_0_K_eV": {"HSE06": 0.09, "DD-r²SCAN": 0.09, "HISS": 0.1, "r²SCAN": 0.09}, "absorbed_light_that_frees_the_carrier_eV": {"HSE06": 0.84, "DD-r²SCAN": 0.77, "HISS": 1.12, "r²SCAN": 0.52}, "doubts_on_the_cross_section": "In HSE06 the capture releases over three times its relaxation energy, where one vibration gives far too little, and other routes usually take over. The coupling along the line is very weak, as it is where symmetry forbids it, so other vibrations, or a band just past the edge, may carry the capture.", "direct_multiphonon_cross_section_at_300_K_cm²": {"HSE06": "under 1e-24", "r²SCAN": 1.9e-21}, "in_HSE06": {"coupling_eV_per_u½Å": 0.0, "coupling_taken_at": "Pt_Ga(-1)", "Sommerfeld_factor_at_300_K": 1.0}}, "hole_capture": {"reaction": "Pt_Ga(-1) + h⁺ → Pt_Ga(0)", "centre": "attractive", "energy_released_eV": {"HSE06": 0.7, "DD-r²SCAN": 0.75, "HISS": 0.81, "r²SCAN": 0.6}, "barrier_rests_on_an_extended_curve_in": "HSE06, DD-r²SCAN, HISS and r²SCAN", "barrier_on_the_curves_eV": {"HSE06": 0.34, "DD-r²SCAN": 0.49, "HISS": 0.41, "r²SCAN": 0.32}, "Marcus's_barrier_eV": {"HSE06": 0.4, "DD-r²SCAN": 0.53, "HISS": 0.51, "r²SCAN": 0.35}, "emitted_light_eV": {"HSE06": 0.51, "DD-r²SCAN": 0.58, "HISS": 0.6, "r²SCAN": 0.44}, "its_width_at_0_K_eV": {"HSE06": 0.11, "DD-r²SCAN": 0.11, "HISS": 0.12, "r²SCAN": 0.1}, "absorbed_light_that_frees_the_carrier_eV": {"HSE06": 0.85, "DD-r²SCAN": 0.9, "HISS": 0.98, "r²SCAN": 0.73}, "doubts_on_the_cross_section": "In HSE06 the capture releases over three times its relaxation energy, where one vibration gives far too little, and other routes usually take over. An attractive centre often captures much faster through its hydrogen-like states.", "direct_multiphonon_cross_section_at_300_K_cm²": {"HSE06": 3.5e-18, "DD-r²SCAN": 5e-20, "HISS": 3e-19, "r²SCAN": 7.4e-18}, "its_range_among_the_hybrids_in_decades": 1.8, "in_HSE06": {"coupling_eV_per_u½Å": 0.011, "coupling_taken_at": "Pt_Ga(0)", "Sommerfeld_factor_at_300_K": 4.5, "coefficient_at_300_K_cm³_per_s": 5.3e-11, "cross_section_cm²": {"150 K": 6.8e-21, "450 K": 6.5e-17}, "its_activation_energy_near_300_K_eV": 0.21}}, "agreement_between_methods": {"the_level_lies": {"in the gap's upper half": "HSE06, DD-r²SCAN and r²SCAN", "in the gap's lower half": "HISS"}, "the_lower_barrier_on_the_curves_is": {"the hole's": "HSE06", "the electron's": "r²SCAN"}, "the_electron's_capture_is": {"inverted": "HSE06, DD-r²SCAN, HISS and r²SCAN"}, "the_hole's_capture_is": {"inverted": "HSE06, DD-r²SCAN, HISS and r²SCAN"}, "range_of_λ_among_the_hybrids_as_percent_of_its_mean": 15}, "atoms_in_HSE06": {"orbital_that_takes_the_carrier": "By Löwdin's projections at x = 0.5 and one k-point, which can make like atoms differ, it has 26% on Pt1 (mostly d), 17% on As4 (mostly p) and 17% on As3 (mostly p), and 9% on the half of the atoms that is furthest from the defect.", "bonds_and_near_distances_that_change_most_Å_from_0_to_-1": ["Ga1–As3 2.452 → 2.399", "As4–Ga2 2.452 → 2.399", "As4–Pt1 2.447 → 2.417", "As3–Pt1 2.446 → 2.417", "As5–Ga1 2.455 → 2.431", "Ga2–As6 2.455 → 2.431"], "columns": "atom | place at x = 0, in Å from the defect's middle | move to x = 1, in Å | moments at x = 0 and 1, in μB | Bader charges likewise", "nearest_atoms": ["Pt1 | 0.00 0.00 0.00 | 0.01 -0.18 0.01 | 0.33 0.00 | -0.39 -0.44", "As1 | 1.52 1.07 1.52 | -0.04 -0.03 -0.04 | 0.02 0.00 | -0.50 -0.49", "As2 | -1.50 1.14 -1.50 | 0.05 -0.04 0.05 | 0.04 0.00 | -0.58 -0.55", "As3 | -1.36 -1.46 1.42 | -0.09 0.05 0.08 | 0.13 0.00 | -0.46 -0.53", "As4 | 1.42 -1.46 -1.36 | 0.08 0.05 -0.09 | 0.13 0.00 | -0.46 -0.53", "Ga1 | -2.84 -0.15 2.87 | -0.07 -0.01 0.07 | 0.03 0.00 | 0.80 0.80", "Ga2 | 2.87 -0.15 -2.84 | 0.07 -0.01 -0.07 | 0.03 0.00 | 0.80 0.80", "As5 | -4.24 -1.60 4.27 | -0.05 -0.01 0.05 | 0.03 0.00 | -0.81 -0.82", "As6 | 4.27 -1.60 -4.24 | 0.05 -0.01 -0.05 | 0.03 0.00 | -0.81 -0.82"]}, "curves_in_HSE06": {"columns": "x | Q in u½Å | the cell's energy in eV above its own minimum, of Pt_Ga(0) | of Pt_Ga(-1). Brackets mark a point that the curve leaves out, as one charge's electrons are changing their state there or before it, and a dash one that wasn't obtained.", "points": ["-3.81 | -15.19 | 2.576 | (3.022)", "-2.70 | -10.77 | 1.365 | 1.903", "-1.78 | -7.11 | 0.605 | 1.054", "-0.88 | -3.51 | 0.145 | 0.480", "0.00 | 0.00 | 0.000 | 0.139", "0.25 | 1.00 | 0.011 | 0.079", "0.50 | 1.99 | 0.045 | 0.036", "0.75 | 2.99 | 0.100 | 0.009", "1.00 | 3.99 | 0.176 | 0.000", "1.98 | 7.91 | (0.374) | 0.158", "2.88 | 11.50 | – | 0.635", "3.71 | 14.80 | – | 1.423", "4.55 | 18.16 | – | 2.606"]}, "host_crystal": {"primitive_cell_Å": ["2.8340 -2.8341 0.0000", "-2.8340 0.0000 -2.8340", "2.8340 2.8341 0.0000"], "supercell_matrix": [[3, 6, 3], [3, 0, 3], [3, 0, -3]], "nearest_image_Å": 17, "means_over_directions_in_r²SCAN": {"optical_permittivity": 11.67, "static_permittivity": 13.6, "mean_longitudinal_optical_phonon_meV": 36}, "masses_of_one_band_and_valley_in_HSE06": {"electron": {"density_of_states": 0.061, "harmonic_mean": 0.061}, "hole": {"density_of_states": 0.58, "harmonic_mean": 0.13}}}, "notes_on_the_results": {"notes_with_values_in_HSE06_unless_they_name_another_method": ["In the search for starts Pt_Ga(-1) had another spin within 0.1 eV, so its spin is undecided.", "At the other charge's structure Pt_Ga(-1) has a lower electronic state than the one whose values are given: by 0.07 eV in HSE06 (net spin 0 μB), 0.14 eV in DD-r²SCAN (net spin 2 μB), 0.12 eV in HISS (net spin 2 μB) and 0.12 eV in r²SCAN (net spin 2 μB).", "In this host bonds that should be equal can come out slightly unequal. "]}, "run_times": ["HSE06 relaxation and search for lower electronic states in our DFT code, 3 runs (216 atoms): 38 to 41 s each on one H200.", "HSE06 in our DFT code: both charges' relaxations, the points of both curves, and the searches for lower electronic states (216 atoms): 355 s on one H200.", "HSE06 relaxation of the perfect supercell, and band edges in the primitive cell, in our DFT code (216 atoms): 11 s on one H200.", "HSE06 electron–phonon couplings with the band edges in our DFT code (216 atoms): 219 s on one H200.", "DD-r²SCAN in our DFT code: both charges' relaxations, the points of both curves, and the searches for lower electronic states (216 atoms): 962 s on one H200.", "DD-r²SCAN relaxation of the perfect supercell, and band edges in the primitive cell, in our DFT code (216 atoms): 19 s on one H200.", "HISS in our DFT code: both charges' relaxations, the points of both curves, and the searches for lower electronic states (216 atoms): 441 s on one H200.", "HISS relaxation of the perfect supercell, and band edges in the primitive cell, in our DFT code (216 atoms): 22 s on one H200.", "r²SCAN in our DFT code: both charges' relaxations, the points of both curves, and the searches for lower electronic states (216 atoms): 3,599 s on 32 vCPUs (AMD EPYC).", "r²SCAN relaxation of the perfect supercell, and band edges in the primitive cell, in our DFT code (216 atoms): 72 s on 32 vCPUs (AMD EPYC)."]}